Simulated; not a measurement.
{"formula": "Sr2MnHfO6", "space_group": "C2/m", "property": "band gap", "method": {"name": "HSE06, without phonons or spin–orbit coupling, but for the values that name the coupling", "program": "dft", "known_error": "In our tests on 44 magnetic insulators of 3d metals, HSE06 missed the measured gap, mostly an edge of absorption, by 0.7 eV on average, and was usually too wide."}, "notes": ["Whether the gap is direct is judged in the zone of the magnetic cell, which is twice as large as the crystal's primitive cell and folds its bands.", "Excitations within a partly filled d shell can absorb light far below this gap.", "That is with the moments along c, and is only an estimate, since a magnet's band edges may be other states in the two methods.", "The remaining notes are on the crystal's structure and ground state.", "r²SCAN+U can choose the wrong magnetic order, or give one to a crystal that really has none."], "caution": "The crystal's structure or ground state is in some doubt; see the notes after the results.", "structure": {"cell": {"a": 9.652, "b": 5.572, "c": 5.593, "beta": 125.35}, "sites": [["Sr", "4i", 0.2505, 0, 0.7516], ["Mn", "2a", 0, 0, 0], ["Hf", "2d", 0, 0.5, 0.5], ["O", "4i", 0.2402, 0, 0.2764], ["O", "8j", 0.0186, 0.2406, 0.7786]], "relaxed_in": "r²SCAN+U (U = 1.7 eV on Mn)", "starting_structure": "a calculated one from the Alexandria database"}, "values": {"band_gap_eV": 3.48, "gap_type": "direct", "least_direct_gap_eV": 3.48, "band_gap_with_spin_orbit_eV": 3.48, "sizes_of_the_largest_moments_within_atomic_spheres_μB": {"Mn": 2.6}}, "ground_state": {"method": "r²SCAN+U", "program": "dft", "energy_above_hull_meV_per_atom": 0, "band_gap_eV": 2.33, "band_gap_with_spin_orbit_eV": 2.32, "magnetic_order": "antiferromagnetic"}, "notes_on_the_results": {"notes": ["Spin–orbit coupling doesn't change the gap in r²SCAN+U on this structure, and so is taken not to change HSE06's.", "The remaining notes are on the crystal's structure and ground state.", "In rougher runs, whose k-points may differ, another magnetic order lies only 0.4 meV per Mn above the one that is given, and has a gap in r²SCAN+U that is about 0.4 eV wider."]}, "run_times": {"this_property": ["HSE06 single point with band energies (20 atoms, 36 k-points, bands at 10 k-points, spin-polarised): 75 s on 16 vCPUs (AMD EPYC)."]}}